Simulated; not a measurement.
{"formula": "Pr2(HPO3)3·H2O", "space_group": "P2_1/c", "property": "point defect", "of": {"defect": "interstitial O"}, "method": {"name": "HSE06 supercell at one k-point, with the atoms held where r²SCAN left them after a search in PBEsol, and corrected for its size", "program": "VASP 6.6.1, with our DFT code for the band gap and the permittivities, and pydefect 0.10.1 for the correction", "known_error": "This sort of defect wasn't checked systematically, but donors' levels deeper than 0.1 eV were 0.3 eV from measured ones on average, and anion vacancies' 0.5 eV."}, "notes": ["Charges from +2 to −2 were calculated, in a supercell of 160 atoms whose images lie 12.6 Å apart. There, at one mean-value k-point, away from Γ, VASP relaxed 16 defect structures with PBEsol, and then, with r²SCAN, the best at each charge that the defect held. A relaxation stops, often at its first step in the second functional, once it is predicted to gain under 4 meV more in the first or 8 meV in the second, and that gain is counted. One that runs out of steps may have up to 50 meV left. The size correction (after Kumagai and Oba) uses a static permittivity of 6.5 to 7.5 by axis.", "Each charge's spin was chosen in PBEsol, at a k-point that splits degenerate levels, so a higher one may be the true one. Only its likeliest places were calculated, so a lower one may have been missed. Only the nearest neighbours are listed, so longer bonds may be left out.", "The remaining notes are on the crystal's structure and ground state.", "Pr is calculated as trivalent, with its 4f electrons held in the core, so their moment and levels are left out. Its PAW file is pslibrary's, regenerated with an added f projector that was set by agreement with VASP.", "The gap in r²SCAN is usually too narrow, but the 4f levels that are left out, above all Pr's and Tb's, can really lie inside a wide gap, and make the real one narrower still."], "caution": "Some of these results are doubtful; see the notes after them.", "structure": {"cell": {"a": 9.634, "b": 8.048, "c": 13.611, "beta": 113.51}, "sites": [["Pr", "4e", 0.0903, 0.2129, 0.4619], ["Pr", "4e", 0.317, 0.0791, 0.2676], ["H", "4e", 0.1439, 0.7453, 0.3339], ["H", "4e", 0.2784, 0.0713, 0.8298], ["H", "4e", 0.3053, 0.7294, 0.5213], ["H", "4e", 0.3603, 0.0307, 0.7515], ["H", "4e", 0.5026, 0.6077, 0.4794], ["P", "4e", 0.0446, 0.6159, 0.3289], ["P", "4e", 0.2678, 0.6953, 0.1001], ["P", "4e", 0.4447, 0.2489, 0.0542], ["O", "4e", 0.0571, 0.1682, 0.1142], ["O", "4e", 0.0609, 0.0885, 0.2895], ["O", "4e", 0.1398, 0.0362, 0.8797], ["O", "4e", 0.1444, 0.5641, 0.0446], ["O", "4e", 0.1924, 0.6718, 0.6435], ["O", "4e", 0.3362, 0.1894, 0.1052], ["O", "4e", 0.3447, 0.1165, 0.7973], ["O", "4e", 0.3431, 0.1557, 0.4529], ["O", "4e", 0.4115, 0.6185, 0.181], ["O", "4e", 0.4179, 0.6597, 0.8707]], "relaxed_in": "r²SCAN", "starting_structure": "a measured one from the Crystallography Open Database"}, "values": {"host_band_gap_eV": 7.43, "stable_charges": [2, 1, 0, -1, -2], "transition_levels": [{"charges": "+2/+1", "above_valence_band_eV": 0.04, "below_conduction_band_eV": 7.39}, {"charges": "+1/0", "above_valence_band_eV": 1.11, "below_conduction_band_eV": 6.32}, {"charges": "0/-1", "above_valence_band_eV": 3.23, "below_conduction_band_eV": 4.2}, {"charges": "-1/-2", "above_valence_band_eV": 3.98, "below_conduction_band_eV": 3.45}]}, "ground_state": {"method": "r²SCAN", "program": "our DFT code", "energy_above_hull_meV_per_atom": 29, "magnetic_order_without_4f_moments": "none"}, "notes_on_the_results": {"notes": ["VASP then ran HSE06 on five of the defect's structures and on the perfect cell, with the atoms held. Those are the states that were stable in r²SCAN or might become so, and the hybrid hasn't tested any other charge. The valence-band top is the perfect cell's highest level, moved by r²SCAN's step from its k-point to the true top, and the gap of 7.4 eV is HSE06's by our DFT code. The 4f electrons of Pr are held in the core, so any band edge, level or trapping that they would bring is left out.", "As the Fermi level rises through the gap, the defect's charge goes from +2 to +1, then 0, then −1, then −2. (+2/+1) lies 0.04 eV above the valence-band top and 7.39 eV below the conduction-band bottom. (+1/0) lies 1.11 eV above the valence-band top and 6.32 eV below the conduction-band bottom. (0/−1) lies 3.23 eV above the valence-band top and 4.20 eV below the conduction-band bottom. (−1/−2) lies 3.98 eV above the valence-band top and 3.45 eV below the conduction-band bottom.", "Counting from the valence-band top, the study from r²SCAN's energies, in the same gap, has (+1/0) at 1.11 eV; (0/−1) at 3.06 eV; (−1/−2) at 4.05 eV.", "At a charge of −2, it has 2 Pr at 2.18 Å, 1 H at 2.51 Å and 1 O at 2.64 Å, and one O atom has moved 1.1 Å away from it. At a charge of −1, with one unpaired electron and 79% of the atoms' spin on one O, it has 1 P at 1.51 Å, and one O atom has moved 1.1 Å away from it. At a charge of 0, it has 1 O at 1.50 Å and 1 P at 1.61 Å, and one H atom has moved 0.7 Å away from it. At a charge of +1, with one unpaired electron and 91% of the atoms' spin on two O, it has 1 O at 1.35 Å, and one H atom has moved 0.8 Å away from it. At a charge of +2, it has 2 O at 1.44 to 1.47 Å.", "At a charge of +1, HSE06 leaves a force of 1.1 eV/Å, net of any in the perfect cell, on an atom, so that state might gain up to some tenths of an eV by relaxing.", "That near the valence-band top, and at so high a charge, (+2/+1) may not lie in the gap at all, given the error of the correction for the cell's size.", "In the study in r²SCAN, the last hole at a charge of +2 and +1 is bound hardly more deeply, if at all, than one that traps itself in the perfect crystal, which gains 0.99 eV with its self-interaction avoided. So it may belong or pass to the host, and those charges may not be stable. HSE06 often makes so wide a gap too narrow, by a few tenths of an eV or, in the widest, by over 2 eV, so levels may lie further from one edge or both than is given, and one just inside the true gap may be missed."]}, "run_times": {"this_property": ["Our DFT code, r²SCAN single point (80 atoms, 12 k-points): 16 s on 16 vCPUs (Intel Xeon).", "Our DFT code, HSE06 single point with band energies (80 atoms, 9 k-points, bands at 2 k-points): 4.7 min on 32 vCPUs (Intel Xeon).", "Our DFT code, r²SCAN single point with band energies (80 atoms, 24 k-points, bands at 4 k-points): 43 s on 16 vCPUs (Intel Xeon).", "Our DFT code, r²SCAN DFPT Γ-point phonons, permittivity and Born charges with their ground state (80 atoms, 12 k-points): 75 min on 16 vCPUs (AMD EPYC).", "pydefect, finite-size charge corrections, 19 runs: 2 to 4 s each on 4 vCPUs (AMD EPYC), summing to 55 s.", "Its runs, timed or not, include those on the perfect crystal, and the semilocal search for the defect's structures."]}}